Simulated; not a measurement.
{"formula": "La3EuO4Cl4", "space_group": "Pmm2", "property": "effective masses", "method": {"name": "r²SCAN without spin–orbit coupling or phonons, as the bare bands' conductivity masses, averaged over each edge's carriers at 300 K", "program": "The DFT code and BoltzTraP2 26.3.1"}, "notes": ["A carrier's mass is the harmonic mean over directions.", "The distance to the next band is the least at one k-point, among the states within 0.1 eV of the edge.", "A density-of-states mass is that of one band with both spins which would hold as many carriers.", "Spin–orbit coupling on its heavy atoms can change the masses markedly.", "The moments are held in their order, which a real crystal may have lost at 300 K. Another order, even of nearly the same energy, can halve or double a heavy mass.", "Values are capped at 50 mₑ. A heavier mass is only rough, and the interpolation's noise can make it far too light.", "Coordinates of k are in the reciprocal axes of the conventional cell.", "The remaining notes are on the crystal's structure and ground state.", "r²SCAN puts Eu's filled 4f levels too high, which narrows the gap of a compound of divalent Eu or closes it, and its volume can be 5% too small. It also binds trivalent Eu too weakly, by about 0.6 eV for each Eu atom beyond its usual error, in our test against measurement.", "Beside the open 4f shell of trivalent Ce, Eu or Yb, the gap in r²SCAN usually opens at the 4f levels, and was 4 to 8 times too narrow in our tests on five oxides.", "r²SCAN can choose the wrong magnetic order, or give one to a crystal that really has none."], "caution": "Some of these results are doubtful; see the notes after them.", "structure": {"cell": {"a": 4.076, "b": 8.146, "c": 6.937}, "sites": [["La", "1a", 0, 0, 0], ["La", "2h", 0.5, 0.2521, 0.3536], ["Eu", "1b", 0, 0.5, 0.0108], ["O", "1c", 0.5, 0, 0.177], ["O", "1d", 0.5, 0.5, 0.1748], ["O", "2g", 0, 0.2555, 0.1759], ["Cl", "1a", 0, 0, 0.5452], ["Cl", "1b", 0, 0.5, 0.5513], ["Cl", "2h", 0.5, 0.2538, 0.8115]], "relaxed_in": "r²SCAN", "starting_structure": "a guess, made by putting other elements into another crystal's structure, and relaxing or resizing it with learned potentials"}, "values": {"electron_mass_mₑ": 8.3, "electron_masses_by_direction_mₑ": {"along a": 3.0, "along c": "over 50", "along b": "over 50"}, "electron_density_of_states_mass_mₑ": 6.2, "effective_density_of_conduction_states_at_300_K_per_cm3": 3.9e+20, "conduction_bottom_at": "Γ", "distance_to_the_next_conduction_band_of_its_spin_eV": 4.0, "distance_to_the_conduction_bottom_of_the_other_spin_eV": 3.76, "hole_mass_mₑ": 5.3, "hole_masses_by_direction_mₑ": {"along a": 3.3, "along b": 6.1, "along c": 10}, "hole_density_of_states_mass_mₑ": 2.7, "effective_density_of_valence_states_at_300_K_per_cm3": 1.1e+20, "valence_top_at": "zone-boundary point k = (0, 0.5, 0.5)", "distance_to_the_next_valence_band_of_its_spin_eV": 0.03, "distance_to_the_valence_top_of_the_other_spin_eV": 0.34}, "ground_state": {"method": "r²SCAN", "program": "dft", "energy_above_hull_meV_per_atom": 7, "magnetic_order": "ferromagnetic", "kind_of_order_is_decided_in_this_method": false}, "notes_on_the_results": {"notes": ["Electrons, whose edge lies at Γ: 2.95 mₑ along a, 79 along c and 120 along b, with a harmonic mean of 8.32. Their density-of-states mass, that of one band with both spins which would hold as many carriers as all their valleys do, is 6.24 mₑ. At the edge's own wavevector, the next band of its spin lies 4.00 eV higher. Among the states within 0.1 eV of the edge, that vertical distance is no smaller. The other spin's edge lies about 3.76 eV higher.", "The gap of these bands, 0.33 eV, is well under HSE06's, 2.72, so their edges may be other states than the real ones, or have other shapes.", "The remaining notes are on the crystal's structure and ground state.", "Its Eu has a moment of about 6 μB, which marks it as trivalent, or nearly so. The real trivalent ion has no moment in its ground state, since its orbital moment, which is left out here, cancels its spin. r²SCAN also puts its one empty majority-spin 4f level at or just above the Fermi level, which closes any real gap or makes it far too narrow.", "The magnetic order is undecided, since the lowest states are too close to rank with confidence."], "on_the_method": {"known_error": "We have no test on magnets or on bands as narrow as its electrons' and holes', whose masses depend strongly on the functional, and whose real carriers often hop as small polarons."}}, "run_times": {"this_property": ["r²SCAN single point with band energies, 4 runs (12 atoms, 200 k-points, spin-polarised): from 31 s (bands at 54 k-points) to 75 s (bands at 320 k-points) on 16 vCPUs (Intel Xeon), summing to 3.6 min.", "BoltzTraP2, band interpolation and Boltzmann transport (12 atoms, 7 bands, 209 irreducible k-points): 7 s on 4 vCPUs (Intel Xeon).", "Together these used 59 vCPU-minutes."]}}